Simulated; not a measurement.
{"formula": "CaNi2Si", "space_group": "P6_3/mmc", "property": "Raman spectrum", "method": {"name": "harmonic modes at Γ, from force constants by perturbation theory in r²SCAN", "program": "The DFT code, with our own scripts for the modes and their symmetries", "known_error": "In our tests on 8 metals, half of 23 measured Raman lines were met within 2.1%, but three were 13 to 15% off."}, "notes": ["The lines' areas aren't calculated.", "The k-points can move a metal's low modes far: in our tests a denser mesh raised one by half in one metal, and made a large imaginary one real in another."], "caution": "Some of these results are doubtful; see the notes after them.", "structure": {"cell": {"a": 3.958, "c": 9.859}, "sites": [["Ca", "2c", "1/3", "2/3", 0.25], ["Ni", "4f", "1/3", "2/3", 0.5385], ["Si", "2a", 0, 0, 0]], "relaxed_in": "r²SCAN", "starting_structure": "a measured one from the Crystallography Open Database"}, "values": {"lines_allowed_by_symmetry": 4, "strongest_line_cm-1": null, "strongest_line_percent_of_area": null, "strongest_line_efficiency_1e-9_per_cm_per_sr": null, "total_efficiency_1e-9_per_cm_per_sr": null, "lines": [{"frequency_cm-1": 99, "symmetry": "E2g", "kinetic_energy_and_motion": "Ca 99%"}, {"frequency_cm-1": 178, "symmetry": "A1g", "kinetic_energy_and_motion": "Ni 100%"}, {"frequency_cm-1": 270, "symmetry": "E2g", "kinetic_energy_and_motion": "Ni 99%"}, {"frequency_cm-1": 270, "symmetry": "E1g", "kinetic_energy_and_motion": "Ni 100%"}], "optical_modes_by_where_symmetry_allows_them": {"Raman": "A1g + E1g + 2E2g", "infrared": "2A2u + 2E1u", "neither Raman nor infrared": "2B1g + 2B2u + 2E2u"}}, "ground_state": {"method": "r²SCAN", "program": "dft", "energy_above_hull_meV_per_atom": 0, "magnetic_order": "none"}, "notes_on_the_results": {"notes": ["In r²SCAN the crystal has no gap, so any laser would be in resonance.", "A separate calculation of its harmonic spectrum, by frozen waves, found no imaginary mode at its own wavevectors."]}, "run_times": {"this_property": ["r²SCAN DFPT Γ-point phonons with their ground state (8 atoms, 845 k-points): 7.2 min on 16 vCPUs (AMD EPYC)."]}}